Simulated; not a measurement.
{"formula": "CaFeRhAs2", "space_group": "I-4m2", "property": "orbital make-up of the electronic states", "method": {"name": "r²SCAN, with Löwdin's projections of the states", "program": "our DFT code", "known_error": "In our tests on 61 crystals, our DFT code and VASP agreed within 0.05 eV on a centre and 1 point on a share nine times in ten, but another choice of orbitals often changes a share by 10 to 60% of itself, and typically moves a centre by 0.1 eV, or by 0.3 for an early metal's d and 0.7 for a metal's p."}, "notes": ["Our DFT code projects the states on free atoms' orbitals, made orthogonal by Löwdin's method, and our own script averages over energy, so counts and shares are approximate.", "A shell's centre is the mean energy of the middle 80% of its filled states, over all its element's atoms, and its marks are the means around their 10% and 90% points. Its count includes its share of the bonds, so a formally empty shell has one too.", "Energies are from the Fermi level, and states are counted down to −12 eV, or −17 for As 4s and As 4p. A shell may have gaps between its marks, so its centre is a mean and needn't be a level. Weight in a distant band can pull a mark far out, and the centre too.", "Densities of states are of both spins, and are converged to about 5%, except beside narrow peaks and in dips. Those at the Fermi level are averaged over about 0.1 eV, so beside a steep edge they take in its tail.", "The rest of the states lies in shells that aren't named, such as most elements' outer s, or in no orbital, as between the atoms. Most metals' empty p shells aren't projected on, so their neighbours' counts and shares take in part of that weight.", "The empty d shell of Ca is projected on for the shares, and not for the counts.", "The d shell of Ca is wide enough to take in part of the neighbours' states, so its weight at the Fermi level can be too high.", "The remaining notes are on the crystal's structure and ground state.", "r²SCAN puts the magnetic metals Cr, Fe and Co too low in energy beside many of their compounds, so one that has been made can seem unstable, most of all where that element is among its competing phases.", "r²SCAN can give a metal moments that are too large, or that the real one lacks, and can choose the wrong order."], "caution": "The crystal's structure or ground state is in some doubt; see the notes after the results.", "values": {"filled_shells": {"Fe 3d": {"electrons_per_atom": 6.8, "centre_eV": -2.71, "lower_mark_eV": -4.7, "upper_mark_eV": -0.6}, "Rh 4d": {"electrons_per_atom": 8.5, "centre_eV": -3.03, "lower_mark_eV": -5.3, "upper_mark_eV": -1.0}, "As 4s": {"electrons_per_atom": 1.7, "centre_eV": -12.1, "lower_mark_eV": -13.1, "upper_mark_eV": -6.8}, "As 4p": {"electrons_per_atom": 3.9, "centre_eV": -4.38, "lower_mark_eV": -6.2, "upper_mark_eV": -1.3}}, "states_at_the_fermi_level_per_eV_per_atom": 0.69, "mean_states_per_eV_per_atom_in_ranges_from_the_fermi_level": {"−1.5 to 0 eV": 0.63, "−0.3 to 0 eV": 0.64, "0 to 0.3 eV": 0.61, "0 to 1.5 eV": 0.56}, "shares_at_the_fermi_level_percent": {"Fe 3d": 43, "Rh 4d": 23, "As 4p": 17, "Ca 3d": 9, "As 4s": 2, "the rest": 7}, "states_at_the_fermi_level_per_eV_per_atom_of_its_element": {"Ca 3d": 0.3, "Fe 3d": 1.48, "Rh 4d": 0.8, "As 4s": 0.029, "As 4p": 0.3}}, "structure": {"cell": {"a": 4.137, "c": 10.545}, "sites": [["Ca", "2a", 0, 0, 0], ["Fe", "2c", 0, 0.5, 0.25], ["Rh", "2d", 0, 0.5, 0.75], ["As", "4e", 0, 0, 0.3686]], "relaxed_in": "r²SCAN", "starting_structure": "a calculated one, made by putting other elements into a structure from the Materials Project or the Crystallography Open Database and relaxing it with the learned potential PET-OMat"}, "ground_state": {"method": "r²SCAN", "program": "our DFT code", "energy_above_hull_meV_per_atom": 69, "magnetic_order": "antiferromagnetic"}, "notes_on_the_results": {"notes": ["Within 1.5 eV of the Fermi level the density of states, per eV and atom and averaged over about 0.1 eV, is highest (1.07) at −1.05 eV. It stays above half of that from −1.28 to −0.68 eV. Within 1.5 eV of the Fermi level it is lowest (0.28) at −0.45 eV.", "The remaining notes are on the crystal's structure and ground state.", "In its magnetic order, a distortion strains the crystal by up to 0.2%, which is averaged out in the structure that is given."]}, "run_times": {"this_property": ["Our DFT code, r²SCAN single point with density of states, 2 runs (10 atoms, 294 k-points, 1,859-point k-mesh for the density of states, spin-polarised): 2.2 min each on 16 vCPUs (AMD EPYC).", "Of these, the runs added for the analysis of the shells (methods run: r²SCAN) used 35 vCPU-minutes.", "Of these, the runs added for the analysis of the Fermi level (methods run: r²SCAN) used 35 vCPU-minutes.", "A calculation may also rest on runs that weren't added for it."]}}